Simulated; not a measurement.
{"formula": "Na6VH8", "space_group": "Fm-3m", "property": "band gap and magnetic moments under pressure", "method": {"name": "r²SCAN, from cells of slightly less and more volume with the shape and atoms relaxed, at 0 K", "program": "dft", "known_error": "In our tests of r²SCAN on nine mostly stiff crystals without moments, the gap's dE/d ln V was on average 1.0 eV from the measured one and its dE/dP 7 meV per GPa, though a soft crystal's error per GPa can be many times that, and those tests say nothing of a magnet's slopes."}, "notes": ["The remaining notes are on the crystal's structure and ground state.", "r²SCAN can choose the wrong magnetic order, or give one to a crystal that really has none."], "caution": "The crystal's structure or ground state is in some doubt; see the notes after the results.", "values": {"gap_slope_with_pressure_meV_per_GPa": 39.7, "gap_slope_with_log_volume_eV": -1.08, "least_direct_gap_slope_with_log_volume_eV": -1.08, "log_moment_slope_with_log_volume": 0.02, "hydrostatic_bulk_modulus_GPa": 27.2}, "structure": {"cell": {"a": 9.32}, "sites": [["Na", "24d", 0, 0.25, 0.25], ["V", "4a", 0, 0, 0], ["H", "8c", 0.25, 0.25, 0.25], ["H", "24e", 0.2042, 0, 0]], "relaxed_in": "r²SCAN", "starting_structure": "a calculated one, made by putting other elements into a structure from the Materials Project or the Crystallography Open Database and relaxing it with the learned potential PET-OMat"}, "ground_state": {"method": "r²SCAN", "program": "dft", "energy_above_hull_meV_per_atom": 0, "band_gap_eV": 1.99, "magnetic_order": "antiferromagnetic"}, "notes_on_the_results": {"notes": ["With 2% less and more volume (steps of 0.02 in ln V), and the shape and atoms relaxed, in the same magnetic order, the pressure changes by +0.57 and −0.52 GPa, which is a bulk modulus of 27.2 GPa.", "The r²SCAN gap changes by +21 meV when squeezed and by −22 meV when stretched, so dE/d ln V is −1.08 eV and dE/dP is 39.7 meV per GPa.", "The gap stays direct, so the least direct gap has nearly the same slope.", "The integral of the spin density's size, which is 0.22 μB per atom, changes by −0.04% when squeezed and by +0.04% when stretched, so d ln m/d ln V is 0.02.", "The remaining notes are on the crystal's structure and ground state.", "Without a U, the gap in r²SCAN of a compound with moments on an open d shell can be several times too narrow."]}, "run_times": {"this_property": ["r²SCAN relaxation in a fixed cell, 5 runs (30 atoms, 96 k-points, spin-polarised): from 7 s (1 step) to 21 s (3 steps) on 16 vCPUs, summing to 63 s.", "r²SCAN single point with band energies, 3 runs (30 atoms, 96 k-points, spin-polarised): from 6 s (bands at 15 k-points) to 11 s (bands at 46 k-points) on 16 vCPUs (AMD EPYC), summing to 23 s.", "Together these used 23 vCPU-minutes."]}}